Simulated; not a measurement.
{"formula": "C12H38CuO14S8", "space_group": "P-1", "property": "orbital make-up of the electronic states", "method": {"name": "r²SCAN+rVV10, with Löwdin's projections of the states", "program": "our DFT code", "known_error": "In our tests on 61 crystals, our DFT code and VASP agreed within 0.05 eV on a centre and 1 point on a share nine times in ten, but another choice of orbitals often changes a share by 10 to 60% of itself, and typically moves a centre by 0.1 eV, or by 0.3 for an early metal's d and 0.7 for a metal's p."}, "notes": ["Our DFT code projects the states on free atoms' orbitals, made orthogonal by Löwdin's method, and our own script averages over energy, so counts and shares are approximate.", "A shell's centre is the mean energy of the middle 80% of its filled states, over all its element's atoms, and its marks are the means around their 10% and 90% points. Its count includes its share of the bonds, so a formally empty shell has one too.", "What a shell has below the lowest energy that is counted, as in the 2s bands of N, O and F, is left out, so its count can be short.", "Energies are from the valence-band top, and states are counted down to −12 eV. A shell may have gaps between its marks, so its centre is a mean and needn't be a level. Weight in a distant band can pull a mark far out, and the centre too.", "The shares of the highest filled and the lowest empty state are means over any states that are degenerate with them. Those within 0.3 eV can differ, since a flatter band nearby can outweigh that state.", "The rest of the states lies in shells that aren't named, such as most elements' outer s, or in no orbital, as between the atoms. Most metals' empty p shells aren't projected on, so their neighbours' counts and shares take in part of that weight.", "The remaining notes are on the crystal's structure and ground state.", "r²SCAN binds monovalent Cu in oxides too weakly against divalent Cu and the metal, by about 0.1 eV for each Cu atom in our test against measurement. So it makes Cu₂O unstable against CuO and Cu, though the real one is stable.", "Without a U, the gap in r²SCAN+rVV10 of a compound with moments on an open d shell can be several times too narrow.", "r²SCAN+rVV10 can choose the wrong magnetic order, or give one to a crystal that really has none."], "caution": "The crystal's structure or ground state is in some doubt; see the notes after the results.", "structure": {"cell": {"a": 8.022, "b": 9.366, "c": 9.328, "alpha": 97.19, "beta": 90.19, "gamma": 90.52}, "sites": [["Cu", "1a", 0, 0, 0], ["H", "2i", 0.0414, 0.7114, 0.5911], ["H", "2i", 0.0189, 0.3506, 0.2418], ["H", "2i", 0.0668, 0.782, 0.2991], ["H", "2i", 0.0605, 0.3611, 0.648], ["H", "2i", 0.0932, 0.6033, 0.2123], ["H", "2i", 0.0972, 0.0784, 0.5077], ["H", "2i", 0.1198, 0.5372, 0.9376], ["H", "2i", 0.1573, 0.379, 0.3932], ["H", "2i", 0.2952, 0.4933, 0.8208], ["H", "2i", 0.2673, 0.9768, 0.4207], ["H", "2i", 0.2989, 0.16, 0.4999], ["H", "2i", 0.301, 0.9892, 0.6946], ["H", "2i", 0.3057, 0.4663, 1.0068], ["H", "2i", 0.3458, 0.533, 0.5364], ["H", "2i", 0.4299, 0.7241, 0.0521], ["H", "2i", 0.4418, 0.8434, 0.6556], ["H", "2i", 0.4969, 0.9953, 0.7871], ["H", "2i", 0.4339, 0.148, 0.0189], ["H", "2i", 0.4777, 0.3194, 0.1229], ["C", "2i", -0.0035, 0.3195, 0.7372], ["C", "2i", 0.0624, 0.3079, 0.3383], ["C", "2i", 0.2105, 0.0825, 0.4441], ["C", "2i", 0.2245, 0.4647, 0.9128], ["C", "2i", 0.3968, 0.9258, 0.7391], ["C", "2i", 0.4733, 0.7667, 0.955], ["O", "2i", 0.018, 0.0403, 0.2153], ["O", "2i", 0.0534, 0.2482, 0.9978], ["O", "2i", 0.2395, 0.9604, 0.9879], ["O", "2i", 0.3189, 0.6266, 0.4985], ["O", "2i", 0.3911, 0.3813, 0.5823], ["O", "2i", 0.3893, 0.528, 0.2501], ["O", "2i", 0.4125, 0.7862, 0.3332], ["S", "2i", 0.1505, 0.2836, 0.8672], ["S", "2i", 0.1608, 0.142, 0.275], ["S", "2i", 0.2958, 0.8371, 0.8739], ["S", "2i", 0.4378, 0.6407, 0.3645]], "relaxed_in": "r²SCAN+rVV10", "starting_structure": "a measured one from the Crystallography Open Database"}, "values": {"filled_shells": {"Cu 3d": {"electrons_per_atom": 9.2, "centre_eV": -2.1, "lower_mark_eV": -4.7, "upper_mark_eV": -0.6}, "H 1s": {"electrons_per_atom": 0.6, "centre_eV": -6.13, "lower_mark_eV": -9.8, "upper_mark_eV": -4.2}, "C 2p": {"electrons_per_atom": 3.4, "centre_eV": -5.83, "lower_mark_eV": -7.8, "upper_mark_eV": -3.6}, "O 2p": {"electrons_per_atom": 4.9, "centre_eV": -4.09, "lower_mark_eV": -8.1, "upper_mark_eV": -1.5}, "S 3p": {"electrons_per_atom": 2.3, "centre_eV": -5.52, "lower_mark_eV": -7.8, "upper_mark_eV": -1.6}}, "shares_within_0.3_eV_of_the_valence_band_top_percent": {"Cu 3d": 55, "O 2p": 31, "C 2p": 4, "S 3p": 3, "H 1s": 1, "the rest": 6}, "shares_within_0.3_eV_of_the_conduction_band_bottom_percent": {"Cu 3d": 65, "O 2p": 24, "C 2p": 3, "H 1s": 1, "S 3p": 1, "the rest": 7}, "shares_of_the_highest_filled_state_percent": {"Cu 3d": 52, "O 2p": 33, "C 2p": 5, "S 3p": 4, "H 1s": 1, "the rest": 6}, "shares_of_the_lowest_empty_state_percent": {"Cu 3d": 65, "O 2p": 24, "C 2p": 3, "H 1s": 1, "S 3p": 1, "the rest": 7}, "other_spins_edge_below_the_valence_band_top_eV": 0.4, "other_spins_edge_above_the_conduction_band_bottom_eV": 2.54, "top_and_bottom_have_opposite_spins": false}, "ground_state": {"method": "r²SCAN+rVV10", "program": "our DFT code", "energy_above_hull_meV_per_atom": 185, "magnetic_order": "ferromagnetic", "kind_of_order_is_decided_in_this_method": false}, "notes_on_the_results": {"notes": ["The remaining notes are on the crystal's structure and ground state.", "Its volume ends 6% smaller than in the measured structure from which it began. The calculation leaves out thermal and zero-point expansion.", "The magnetic order is undecided, since the lowest states are too close to rank with confidence. The spins lie 8.0 Å or more apart and hardly couple, so they would be paramagnetic at all but the lowest temperatures."]}, "run_times": {"this_property": ["Our DFT code, r²SCAN+rVV10 single point with density of states (73 atoms, 3×3×3 k-mesh, 252-point k-mesh for the density of states, spin-polarised): 14 min on 16 vCPUs (Intel Xeon)."]}}